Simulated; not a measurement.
{"formula": "Ba5Mg4Au4", "space_group": "I4/m", "property": "Mössbauer parameters", "of": {"nucleus": "197Au"}, "method": {"name": "r²SCAN", "program": "dft", "known_error": "Those of linear gold(I) were 11 to 38% too small, and those of square-planar gold(III) up to 1.9 mm/s off, most of all where the measured one is near zero."}, "notes": ["Spin–orbit coupling is left out, which can move the gradients at and beside Au. In our tests it moved some heavy elements' by next to nothing, and Bi's in Bi₂Se₃ by over half.", "The line was fitted to shifts from −1.47 to +2.45 mm/s, so one outside that range may be further off."], "structure": {"cell": {"a": 12.963, "c": 4.763}, "sites": [["Ba", "2a", 0, 0, 0], ["Ba", "8h", 0.2941, 0.3674, 0], ["Mg", "8h", 0.0997, 0.5674, 0], ["Au", "8h", 0.0507, 0.276, 0]], "relaxed_in": "r²SCAN", "starting_structure": "a calculated one from the Alexandria database"}, "values": {"sites": {"Au": {"isomer_shift_mm_per_s": null, "quadrupole_splitting_mm_per_s": 1.78, "Vzz_1e21_V_per_m2": 16.3, "asymmetry": 0.43, "Vzz_axis": "at right angles to c"}}}, "ground_state": {"method": "r²SCAN", "program": "dft", "energy_above_hull_meV_per_atom": 32, "magnetic_order": "none"}, "notes_on_the_results": {"notes": ["The parameters are for atoms at rest. Velocities are for the γ ray of 77.3 keV. The splitting has the sign of eQVzz, for the ground level's tabulated quadrupole moment Q of +547 mb (Stone, IAEA, INDC(NDS)-0833, 2021).", "At Au the isomer shift comes out as +6.20 mm/s.", "By Löwdin's projections in the DFT code, Au's d orbitals hold 9.75 electrons, and dxy + dx²−y² − (dxz + dyz)/2 − dz² is +0.01, with z along the axis of Vzz. These counts move charge from anions to cations, so they compare only between sites with like neighbours, and to about 0.03 electron. A positive imbalance makes Vzz more positive, but uneven p orbitals, which aren't counted, often outweigh it.", "The isomer shift is against a source in Pt, from the density at the nucleus by a straight line that is fitted to the measured shifts of 12 sites. It misses those by nearly a fifth of their range, so the shift isn't given as a value."]}, "run_times": {"this_property": ["r²SCAN single point with electric field gradients (13 atoms, 648 k-points): 2.8 min on 4 vCPUs (Intel Xeon).", "r²SCAN single point with electric field gradients on a coarser k-mesh as a check (13 atoms, 324 k-points): 64 s on 4 vCPUs (Intel Xeon).", "r²SCAN single point (13 atoms, 324 k-points): 19 s on 16 vCPUs (AMD EPYC).", "Together these used 20 vCPU-minutes."]}}